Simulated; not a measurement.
{"formula": "La4BiAs2Se", "space_group": "P2/m", "property": "optical response and colour of a metal", "method": {"name": "r²SCAN+rVV10", "program": "dft", "known_error": "In our tests on 21 metals, its reflectance near 633 nm missed the measured one by 4 percentage points in the median, but by 19 to 28 in copper, TiN and AuAl₂, and in an earlier test by 38 in VN."}, "notes": ["The spectrum is that of independent particles, without local fields or spin–orbit coupling. The free electrons' damping isn't calculated, but taken as 0.1 eV. The transitions between bands are smeared by 0.1 eV, and their lifetimes, which would smooth peaks and dips, are left out.", "A reflectance is a flat surface's at normal incidence, and the colour is that of its mirror reflection in daylight. They and ε are means over polarisations. The film is free-standing and has that mean ε, and the sunlight is AM1.5G. The sphere is far smaller than the wavelength, and a value for a range is a mean over photon energy.", "r²SCAN+rVV10 misplaces the f levels of La, so the transitions from or to them are unreliable.", "The lowest plasmon is taken as the first energy at which ε₁ rises through zero with an ε₂ under 2, or under 5 if that zero is sharp. The strongest peak of energy loss can lie far higher."], "values": {"unscreened_plasma_energy_of_free_electrons_eV": 3.1, "least_unscreened_plasma_energy_over_polarisations_eV": 3.05, "polarisation_of_plasmon_and_onset": "none, as they are those of the mean ε", "lowest_plasmon_eV": 0.92, "interband_onset_eV": null, "width_of_clear_window_above_plasmon_eV": 0.13, "reflectance_percent": {"450 nm": 34, "550 nm": 32, "633 nm": 31, "650 nm": 32}, "permittivity_at_633_nm": {"ε1": 8.8, "ε2": 6.8}, "interband_ε2": {"0.5 eV": 1.7, "0.75 eV": 0.74, "1 eV": 0.89, "1.25 eV": 1.8, "1.5 eV": 3.7, "2 eV": 6.6, "3 eV": 8.3, "5 eV": 8.5}, "colour_CIELAB": {"L*": 63, "a*": 0, "b*": -2, "C*": 2}, "sunlight_absorbed_by_an_opaque_piece_percent": 67, "daylight_through_a_10_nm_film_percent": 48, "width_of_hyperbolic_range_eV": 0.0, "absorption_of_a_small_sphere_in_water_um2_per_um3": {"400 to 700 nm": 10, "700 to 1350 nm": 4.2}, "mean_interband_ε2_from_800_to_2500_nm": 1.6}, "structure": {"cell": {"a": 7.649, "b": 4.424, "c": 7.714, "beta": 109.28}, "sites": [["La", "2m", 0.2499, 0, 0.7366], ["La", "2n", 0.2605, 0.5, 0.2661], ["Bi", "1a", 0, 0, 0], ["As", "1f", 0, 0.5, 0.5], ["As", "1g", 0.5, 0, 0.5], ["Se", "1e", 0.5, 0.5, 0]], "relaxed_in": "r²SCAN+rVV10", "starting_structure": "a calculated one from the Alexandria database"}, "ground_state": {"method": "r²SCAN+rVV10", "program": "dft", "energy_above_hull_meV_per_atom": 31, "magnetic_order": "none"}, "notes_on_the_results": {"notes": ["The free electrons' plasma energy is 3.10 eV (3.2 along a, 3.1 along b and 3.1 perpendicular to the ab plane). With the transitions between bands, the lowest plasmon lies at 0.92 eV, where the mean ε₁ rises through zero and ε₂, with the free electrons' part, is 2.0.", "Up to 8 eV, the mean ε₂ of the transitions between bands has a local peak of 10 at 3.9 eV. It is already over 1 at 0.3 eV, the lowest energy that is looked at, so no onset is given. But it falls under 1 higher up. Counting only energies below 5 eV, it stays there longest from 0.61 eV, and that stretch ends at 1.05 eV. It stays under 1 from the plasmon up to 1.05 eV, which is a clear window of 0.13 eV.", "At 633 nm, depending on the polarisation, the reflectance runs from 30 to 32%, a contrast of 2 points.", "Between 0.5 and 5 eV, a small sphere of it in water absorbs with its most prominent peak at 0.82 eV, where its cross-section for each volume is 34 μm² per μm³ and ε is −2.6 + 2.2i for the polarisation that absorbs most. By 5 eV that cross-section has risen further, to 44. The sphere's plasmon needs ε₁ near −3.5 and a small ε₂.", "From 5.82 eV to 6.13 eV, ε₁ is negative for one polarisation and positive for another. But to count as hyperbolic it has to be larger in size than ε₂ in both, and no such range is 0.05 eV wide. Within that stretch it comes nearest at 5.96 eV, where ε is −0.88 + 8.7i at 3° from c and 0.64 + 8.7i along b."]}, "run_times": {"this_property": ["r²SCAN+rVV10 single point with independent-particle optics (8 atoms, 250 k-points, 169 bands, k·p interpolation between the k-points): 56 s on 16 vCPUs (AMD EPYC)."]}}